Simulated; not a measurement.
{"formula": "ThB2O5", "space_group": "C2/c", "property": "relaxed structure and formation energy", "method": {"name": "r²SCAN", "program": "our DFT code", "known_error": "On oxides and halides in our tests, it missed measured formation enthalpies by 0.07 eV per atom and volumes by 1% on average. Its competing phases and elements may have used any of our builds. Put on one zero, their energies agreed within 0.13 meV per atom in nine of ten, but about one magnetic run in fifty ended in another state."}, "notes": ["A learned potential took the relaxation's first steps, and DFT finished it. No distortion of lower symmetry was looked for, except any that an order of spins or orbitals brings, so the crystal may be unstable against one.", "The values with spin–orbit coupling rest on a further run, with no atom moved. All the others leave it out. In our tests on ThN and ThTe, the coupling raised the formation energy by 0.01 eV per atom in our DFT code, but by 0.06 and 0.03 in VASP.", "The hull is built from a list of measured and predicted phases of these elements, in the same method. Most of those were relaxed by a learned potential and then loosely by DFT, which in a few left the potential's cell as it was.", "In our tests the cohesive energies of Th to Cm missed by up to 1 eV per atom.", "A label such as B1 counts that element's sites, in the structure's order.", "The formation energy is relative to fcc Th, α-rhombohedral B and O₂ molecules.", "Our list of phases has no other structure of this formula, so none was compared.", "Thorium has no stable isotope, so this crystal is radioactive.", "The gap in r²SCAN is typically 20 to 30% too narrow, by our tests."], "structure": {"cell": {"a": 11.586, "b": 6.956, "c": 10.301, "beta": 101.52}, "sites": [["Th", "8f", 0.1818, 0.2009, 0.3066], ["B", "8f", 0.0254, 0.2542, 0.5], ["B", "8f", 0.1341, 0.3031, 0.8581], ["O", "8f", 0.024, 0.1949, 0.1253], ["O", "8f", 0.0361, 0.325, 0.9108], ["O", "8f", 0.1459, 0.2529, 0.5309], ["O", "8f", 0.1827, 0.4615, 0.8108], ["O", "8f", 0.1858, 0.1316, 0.8405]], "relaxed_in": "r²SCAN", "before_relaxation": {"source": "a calculated one from the Materials Project", "space_group": "C2/c", "cell": {"a": 11.585, "b": 6.949, "c": 10.319, "beta": 101.65}, "sites": [["Th", "8f", 0.1818, 0.2025, 0.3066], ["B", "8f", 0.0256, 0.2549, 0.5], ["B", "8f", 0.1343, 0.3018, 0.8582], ["O", "8f", 0.0237, 0.1966, 0.1257], ["O", "8f", 0.0363, 0.3237, 0.9108], ["O", "8f", 0.1462, 0.2541, 0.5311], ["O", "8f", 0.1833, 0.4604, 0.8114], ["O", "8f", 0.1858, 0.1297, 0.8403]]}}, "values": {"formation_energy_eV_per_atom": -3.178, "energy_above_hull_meV_per_atom": 8, "cohesive_energy_eV_per_atom": 7.24, "band_gap_eV": 5.5, "gap_is_direct": false, "least_direct_gap_eV": 5.57, "density_g_per_cm3": 5.45, "volume_Å3_per_atom": 12.71, "magnetic_order": "none", "formation_energy_with_spin_orbit_eV_per_atom": -3.179, "band_gap_with_spin_orbit_eV": 5.42, "least_direct_gap_with_spin_orbit_eV": 5.42, "dimensions_of_bonding": 3, "is_polar": false, "nearest_neighbours_Å": {"B–O": 1.36, "Th–O": 2.34}, "neighbours": {"Th": "8 O at 2.34 to 2.63 Å", "B1 and B2": "3 O at 1.36 to 1.37 Å", "O1, O3 and O4": "1 B at 1.37 Å and 2 Th at 2.34 to 2.62 Å", "O2": "2 B at 1.36 Å (145° apart)", "O5": "1 B at 1.36 Å and 2 Th at 2.34 and 2.63 Å"}, "lowest_mixture_of_other_formulas": [{"formula": "ThB4O8", "space_group": "C2/c", "share_of_atoms": 0.812, "formation_energy_eV_per_atom": -2.953, "structure_is_from": "the Materials Project"}, {"formula": "ThO2", "space_group": "Fm-3m", "share_of_atoms": 0.188, "formation_energy_eV_per_atom": -4.194, "structure_is_from": "the Materials Project"}], "energy_above_that_mixture_meV_per_atom": 8}, "measured": ["Measured on ThB2O5 (monoclinic, C2/m): density 5.502 g/cm³ (calculated from lattice constants, X-ray).", "Measured on ThB2O5 (monoclinic, C2/m): density 5.53 g/cm³.", "Measured: volume 12.59 Å³/atom (diffraction)."], "notes_on_the_results": {"notes": ["Through its 8 O, Th shares edges with 4 Th and 2 B, and corners with 4 B. Through its 3 O, each B shares an edge with 1 Th, and corners with 2 Th and 1 B (B–O–B 145°).", "The relaxed crystal is itself among the listed phases, one from the Materials Project, and the Materials Project or the COD lists a sample in its space group.", "No moments survive from a start with parallel spins.", "The band gap is indirect, from the zone-boundary point k = (1, 0, 0) to Γ. The least direct gap lies at the zone-boundary point k = (1, 0, 0). Here k is in the reciprocal axes of the conventional cell."]}, "run_times": {"relaxation_and_ground_state": ["The learned potential PET-MAD, first guess at the structure, which DFT may not use (32 atoms): 10 s on 4 vCPUs (Intel Xeon).", "Our DFT code, r²SCAN single point, 2 runs (32 atoms): 13 s (30 k-points, spin-polarised) and 14 s (108 k-points) on 16 vCPUs (AMD EPYC).", "Our DFT code, r²SCAN single point (32 atoms, 18 k-points): 11 s on 4 vCPUs (AMD EPYC).", "Our DFT code, r²SCAN relaxation (32 atoms, 30 k-points, 6 steps): 14 s on 16 vCPUs (AMD EPYC).", "Our DFT code, r²SCAN single point with band energies, 2 runs (32 atoms, 30 k-points): 16 s (bands at 35 k-points) and 21 s (bands at 78 k-points) on 16 vCPUs (AMD EPYC).", "Our DFT code, r²SCAN+SOC single point with band energies (32 atoms, 18 k-points, bands at 13 k-points): 26 s on 16 vCPUs (AMD EPYC).", "Together these used 29 vCPU-minutes."]}}